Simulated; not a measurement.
{"formula": "Bi2O2BrCl", "space_group": "P4mm", "property": "refractive index and optical absorption", "method": {"name": "r²SCAN+rVV10 by independent particles, moved to HSE06's gap, without excitons, local fields, phonons or spin–orbit coupling", "program": "dft", "known_error": "In our tests on 54 crystals with direct gaps over 1.2 eV, it missed the refractive index measured below the gap by 3% on average, while Abbe numbers were about a quarter too high, and absorption near the edge was often only half the measured."}, "notes": ["Local fields would lower the index and the absorption most for light polarised perpendicular to its layers. In our tests on four layered semiconductors, that index less the one within the layers was 0.2 to 0.6 too high, so a large birefringence may be half the real one, and a small one many times too small or of the wrong sign. If p, d or f levels of Bi form a band edge, spin–orbit coupling mixes them, which can brighten a weak or forbidden transition, though not one that parity forbids, and can shrink the spread between polarisations.", "The onsets share the error of HSE06's gap. In our tests on 56 compounds of Tl, Pb or Bi, HSE06 without spin–orbit coupling missed the measured gap by 0.5 eV on average, and was usually too wide.", "The remaining notes are on the crystal's structure and ground state.", "Without spin–orbit coupling, a wide gap in r²SCAN+rVV10 of an oxide of Bi is typically within about 10% of the measured edge of absorption.", "With spin–orbit coupling a gap in r²SCAN+rVV10 is usually too narrow, so it needn't be nearer the real one than the gap without."], "caution": "Some of these results are doubtful; see the notes after them.", "values": {"refractive_index_at_long_wavelengths": 2.39, "electronic_permittivity": 5.72, "refractive_index_at_589_nm": 2.49, "refractive_index_at_589_nm_by_polarisation": {"across c": 2.56, "along c": 2.35}, "birefringence_at_long_wavelengths": 0.179, "birefringence_at_589_nm": 0.202, "abbe_number": 19, "onset_of_direct_absorption_at_1_per_μm_eV": 4.07, "onset_above_band_gap_eV": 0.79, "onset_of_direct_absorption_at_10_per_μm_eV": 4.5, "direct_absorption_at_589_nm_per_μm": 0, "efficiency_of_an_ideal_solar_cell_0.5_μm_thick_by_direct_absorption_percent": 0.0}, "structure": {"cell": {"a": 3.902, "c": 7.766}, "sites": [["Bi", "1a", 0, 0, 0], ["Bi", "1b", 0.5, 0.5, 0.3218], ["O", "2c", 0.5, 0, 0.1616], ["Br", "1a", 0, 0, 0.5224], ["Cl", "1b", 0.5, 0.5, 0.8298]], "relaxed_in": "r²SCAN+rVV10", "starting_structure": "a calculated one from the Materials Project"}, "ground_state": {"method": "r²SCAN+rVV10", "program": "dft", "energy_above_hull_meV_per_atom": 2, "magnetic_order": "none"}, "notes_on_the_results": {"notes": ["Every transition is moved up by 0.61 eV, which makes the least direct gap 3.67 eV, as in HSE06. The band gap in HSE06 is 3.28 eV, and without phonons nothing is absorbed between the two.", "The transition across r²SCAN+rVV10's least direct gap, at Z, is weak: its Kane energy 2|p|²/m is 0.06 eV, as a mean over polarisations (0.00 across c and 0.19 along c). The first transition at that point whose mean Kane energy is 1 eV or more lies 0.44 eV higher.", "Direct absorption that is under 1 per μm, but can still matter in a thick piece, begins at the least direct gap of 3.67 eV.", "Some polarisation reaches 1 per μm at 4.00 eV, and at 4.21 eV all of them do, a spread of 0.21 eV. By axis, it is first reached at 4.21 eV across c and 4.00 eV along c.", "Up to 11 eV, the mean ε₂, smoothed by 0.1 eV, has a peak of 13 at 6.2 eV.", "Spin–orbit coupling, which is left out, narrows the least direct gap by 0.41 eV, and may move the onsets by as much. A solar cell's efficiency could be far from this one."]}, "run_times": {"this_property": ["HSE06 single point with band energies (6 atoms, 64 k-points, bands at 1 k-point): 7 s on 16 vCPUs (AMD EPYC).", "r²SCAN+rVV10 single point with independent-particle optics (6 atoms, 150 k-points, 75-point k-mesh for the optics, 52 bands, k·p interpolation between the k-points): 31 s on 4 vCPUs (Intel Xeon).", "r²SCAN+rVV10 single point with independent-particle optics (6 atoms, 150 k-points, 1 k-point for the optics, 12 empty bands): 15 s on 4 vCPUs (Intel Xeon).", "Together these used 4.9 vCPU-minutes."]}}